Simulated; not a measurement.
{"property": "core-level binding energies and their shifts (XPS)", "molecule": "MeCN", "molecule_name": "acetonitrile", "structure_from": "One conformer of a single free molecule, which r²SCAN+rVV10 in our DFT code relaxed from the learned potential OrbMol's. Some such vapours are largely dimers, and some of these compounds may never have been made.", "definition": "A binding energy is the energy that takes one electron out of that atom's core shell, with the other electrons relaxed and the nuclei held, as in the main line of an X-ray photoelectron spectrum (XPS). It counts from the vacuum level. A shift is this line less the other, so that a positive one is a higher binding energy. Its initial-state part is the change in the depth of the shell's Kohn–Sham level without a hole, and its final-state part is the rest, which is negative where the hole is better screened. Satellites, multiplets and vibrations are left out.", "method": "Plane-wave PAW DFT in VASP 6.6.1, in r²SCAN, HSE06, RPBE and PBEsol, all on that one structure, with a cutoff of 450 eV, real-space projectors, Gaussian smearing of 0.05 eV and a cube 14 Å wide, with the Coulomb kernel cut off. The PAW files are C, N_GW and H. Each energy is the difference of two self-consistent total energies, with and without the hole (ΔSCF). The hole is spherical and has no spin, and the rest of the core is frozen. The runs have no spin. The electron leaves the molecule. With a hole the bands' fillings are held, with few or no empty bands, so VASP's warnings of too few bands and of their order are expected. The energy is minimised until a step gains under 3 meV, or for at most 40 steps (twice, if those still gain over 30), in PBEsol from the ground state's orbitals, and then in each other functional from the last one's. That aims at the state which grows out of the ground state, though where the hole pulls an empty level down, electrons can drift into it. Charges are Bader's, from critic2, and count the hole's own. They're only a rough guide to a shift, since a hole makes its atom's basin swell, and the border between two atoms of one element moves easily.", "scale": "The calculation gives only differences, so each functional is made to match one measured line of each element, which no shift depends on: C 1s at 290.84 eV in CH4 gas (as given by Wang and Chong, 2025); N 1s at 405.52 eV in NH3 gas (as given by Jana and Herbert, 2023).", "known_errors": "Our lab check was on free molecules. r²SCAN missed 90 measured shifts between two gases or two atoms of one by 0.14 eV on average, or 7% of their mean size (HSE06 by 0.16 eV, RPBE by 0.21 eV and PBEsol by 0.17 eV), and by 0.8 at most, and had the right sign in 86 of the 86 of 0.2 eV or more. That met our own marks. On the molecules by which we chose the PAW files, r²SCAN's shifts differed on average from those of all-electron PySCF, whose whole core relaxes, by 0.05 eV for C (1%; 10 molecules; 0.03 eV in the final-state part alone) and 0.04 eV for N (1%; 8 molecules; 0.02 eV in the final-state part alone). A line also depends on its structure: bonds 0.02 Å shorter moved one molecule's Hf 4f by 0.22 eV.", "second_code": "PySCF repeated the shifts on the same structures, also with a spherical hole that has no spin, but always in the line's own shell, and with the whole core relaxed. Its r²SCAN has all electrons, scalar relativity (X2C), and Dyall's triple-zeta basis, with its core functions on the hole's atom. That missed 84 of our check's measured shifts by 0.14 eV on average, or 7%, where VASP's r²SCAN missed them by 0.13. Its CCSD(T) correlates the valence of a Hartree–Fock state, in which our own script holds the hole as a fixed potential. It has no relativity, and def2-TZVP, which is uncontracted on the hole's atom. That missed 59 of our check's measured shifts by 0.07 eV on average, or 3%, where VASP's r²SCAN missed them by 0.10.", "lines": [{"line": "C 1s", "atom": "C1", "which_is": "C bonded to 3 H and C", "atoms_like_it_with_itself": 1, "bond_lengths_ang": {"H": [1.09, 1.09, 1.09], "C": [1.45]}, "binding_energy_eV": {"r²SCAN": 292.81, "HSE06": 292.8, "RPBE": 292.69, "PBEsol": 292.76}, "shifts": [{"from": "free CH4's C bonded to 4 H", "eV": {"r²SCAN": 1.97, "HSE06": 1.96, "RPBE": 1.85, "PBEsol": 1.92}, "initial-state_part_in_r²SCAN_eV": 2.11, "final-state_part_in_r²SCAN_eV": -0.14}], "that_shift_in_PySCF": {"eV": {"r²SCAN": 1.95, "CCSD(T)": 1.89}}, "in_r²SCAN": {"bader_charge_without_and_with_the_hole_e": [0.1, -1.09]}}, {"line": "C 1s", "atom": "C2", "which_is": "C bonded to N and C", "atoms_like_it_with_itself": 1, "bond_lengths_ang": {"N": [1.15], "C": [1.45]}, "binding_energy_eV": {"r²SCAN": 292.75, "HSE06": 292.83, "RPBE": 292.56, "PBEsol": 292.8}, "shifts": [{"from": "free CH4's C bonded to 4 H", "eV": {"r²SCAN": 1.91, "HSE06": 1.99, "RPBE": 1.72, "PBEsol": 1.96}, "initial-state_part_in_r²SCAN_eV": 1.73, "final-state_part_in_r²SCAN_eV": 0.18}], "that_shift_in_PySCF": {"eV": {"r²SCAN": 1.92, "CCSD(T)": 1.94}}, "in_r²SCAN": {"bader_charge_without_and_with_the_hole_e": [0.89, -0.32]}}, {"line": "N 1s", "atom": "N3", "which_is": "N bonded to C", "atoms_like_it_with_itself": 1, "bond_lengths_ang": {"C": [1.15]}, "binding_energy_eV": {"r²SCAN": 405.28, "HSE06": 405.42, "RPBE": 405.21, "PBEsol": 405.38}, "shifts": [{"from": "free NH3's N bonded to 3 H", "eV": {"r²SCAN": -0.24, "HSE06": -0.1, "RPBE": -0.31, "PBEsol": -0.14}, "initial-state_part_in_r²SCAN_eV": 0.45, "final-state_part_in_r²SCAN_eV": -0.69}], "that_shift_in_PySCF": {"eV": {"r²SCAN": -0.21, "CCSD(T)": 0.07}}, "in_r²SCAN": {"bader_charge_without_and_with_the_hole_e": [-1.23, -0.96]}}], "agreement_of_the_functionals": {"shifts_whose_sign_they_agree_on": 2, "shifts_whose_sign_they_disagree_on": 0, "other_shifts_within_0.1_eV_of_zero_in_one_or_more": 1, "their_mean_span": "0.20 eV, or 15% of the shifts' mean size"}, "structure": {"about": "In Å. The atoms with lines are numbered.", "atoms": ["C1 0.00 0.00 0.00", "C2 1.45 0.03 -0.09", "N3 2.60 0.05 -0.16", "H -0.39 -0.87 -0.53", "H -0.31 -0.05 1.04", "H -0.42 0.90 -0.45"]}, "run_times": ["a molecule's ground state and core hole in PySCF, in r²SCAN, 3 runs (6 atoms): 22 to 61 s each on 16 vCPUs (AMD EPYC, Intel Xeon).", "a molecule's ground state and core hole in PySCF, in CCSD(T), 3 runs (6 atoms): 22 to 47 s each on 16 vCPUs (AMD EPYC, Intel Xeon)."]}